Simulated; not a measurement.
{"fragment": "cyclo[C(C(C)(CH2))CH(O)CHC(C)CHCH]", "formula": "C10H6O", "face": "Ru(0001)", "about": "Part of a network of reactions for the thermal atomic layer deposition of Ru on itself. The slab was cut from the crystal at rev-vdW-DF2's lattice (a = 2.711, c = 4.276 Å), and is 6.4 Å thick, with its lowest 50% of atoms held. In rev-vdW-DF2's tests of this slab with Cl, CO and an adatom, a finer k-mesh than the energies' moved an energy of adsorption by up to 0.01 eV (0.5%), a wider cell (where the site was the same) by 0.01 eV (0.6%), and more held layers by 0.07 eV (3.3%), where the percentages are of those energies' mean size.", "method": "Plane-wave PAW DFT. rev-vdW-DF2 made the structures and vibrations, from starts that learned potentials proposed, and r²SCAN+rVV10, optB88-vdW and RPBE are single points on those structures. optB88-vdW is close kin to rev-vdW-DF2, so their agreement shows little, and RPBE has no dispersion, so it binds large fragments too weakly. A star marks what is adsorbed. Each fragment is alone in its cell on a clean face, where a film that grows is crowded and rough. Energies are electronic, with no zero-point energy unless they say so. The slab is Ru100, with its lowest 50 atoms held, in a cell of 1.59 nm² by 22.5 Å, with a dipole correction. Its k-mesh is 2×2 shifted for structures and 3×3 shifted for energies, which are extrapolated from a Gaussian smearing of 0.2 eV. Each energy had a search for lower electronic states. rev-vdW-DF2's also tested for a magnet, and the other methods have spin only where it found one. Free molecules and solids were relaxed in rev-vdW-DF2 too, in cells and meshes of their own, and each method has one cutoff for them and the slab. Atoms count as bonded within 1.22 times the sum of their covalent radii plus 0.1 Å, and hollows of different stacking aren't told apart. Wavenumbers are with the slab held still, so by the reduced mass the stretch of a bond to one of its atoms is too low, by up to about half where that atom is much the lighter.", "search": "The learned potential PET-MAD relaxed 112 starts, which were made by docking it at random sites. It then tried 96 changes to the lowest. Another learned potential relaxed 144 more starts. DFT relaxed 2 of the proposed structures.", "known_errors": ["Against 9 binding energies of H, O and small molecules on Ru, Rh and Ir, derived from measurements, the mean absolute error was 0.33 eV (29% of the mean size) in rev-vdW-DF2, 0.49 (43%) in r²SCAN+rVV10, 0.33 (29%) in optB88-vdW and 0.29 (25%) in RPBE. In rev-vdW-DF2, all of them were too strong. RPBE's error is mostly that of NH₃ and two alkanes, which it binds too weakly or not at all. In rev-vdW-DF2, 7 differences between them of over 0.2 eV (0.61 on average) were 25% off, and 100% had the right sign. So rev-vdW-DF2 missed our pass mark (0.2 eV and 25%, with differences under 50% off and 85% right in sign). Trends between faces are barely tested. No measured case had a halogen, a precursor or a large ligand, or was on Mo or a compound.", "A random 75 early fragments were searched again, about three times as hard and from another seed. In rev-vdW-DF2 that found a state over 0.1 eV lower (3% of a mean formation energy) in 6 of them, by at most 0.8 eV. The larger ones among them had had about 50 to 65 starts on PET-MAD, where later ones have 112."], "first_starts_that_became_something_else_on_PET-MAD": {"cyclo[C(C(C)(CH2))C(O)CHC(C)CHCH]* + H*": 16, "[C][C]([CH2])[C]1[CH][CH][C]([C])[CH]2[O][CH]12*": 5, "cyclo[C(C(C)(CH2))CH(O)CHCCCHCH]*": 4, "cyclo[C(C(C)(CH2))CH(CHO)C(C)CHCH]*": 3, "others": 28}, "formation_energy_eV": {"reaction": "10 CH4(g) + H2O(g) → cyclo[C(C(C)(CH2))CH(O)CHC(C)CHCH]* + 18 H2(g)", "rev-vdW-DF2": 9.67, "r²SCAN+rVV10": 10.83, "optB88-vdW": 9.9, "RPBE": 13.94, "range": "4.27 eV, 39% of their mean size (1.16 eV without RPBE)", "signs": "agree"}, "in_rev-vdW-DF2": {"bonded": "C to 3 Ru (×2); C to 1 Ru (×7); O to 1 Ru", "bonds_to_the_slab_Å": {"C1–Ru(s)": [1.97, 1.97, 2.2], "C2–Ru(s)": [2.19], "C3–Ru(s)": [2.32], "C5–Ru(s)": [2.39], "C7–Ru(s)": [2.22], "C8–Ru(s)": [2.22], "C9–Ru(s)": [1.96, 2.0, 2.16], "C10–Ru(s)": [2.23], "O15–Ru(s)": [2.0], "C16–Ru(s)": [2.25]}, "own_bonds_Å": {"C1–C2": 1.44, "C2–C3": 1.48, "C3–C5": 1.41, "C5–C7": 1.48, "C7–C8": 1.43, "C8–C9": 1.46, "C8–C10": 1.48, "C7–C13": 1.53, "C13–O15": 1.41, "C2–C16": 1.42, "C13–C16": 1.5}, "bader_charge_e": -1.78, "bader_charges_e": {"C1": -0.49, "C2": -0.06, "C3": -0.1, "C5": -0.09, "C7": -0.1, "C8": -0.05, "C9": -0.52, "C10": -0.17, "C13": 0.56, "O15": -0.96, "C16": -0.11}, "work_function_eV": {"clean": 5.29, "with_it": 4.77}, "d_band_centre_of_the_bonded_atoms_when_clean_eV": -1.46, "largest_move_of_a_slab_atom_Å": 0.19, "wavenumbers_cm-1": "154 160 213 273 286 319 346 361 386 397 425 442 458 483 503 550 592 605 611 625 642 665 728 738 779 823 857 917 931 974 979 1001 1053 1079 1164 1189 1225 1239 1251 1254 1327 1365 1385 1391 1429 2823 2974 3002 3053 3071 3083", "poses_and_their_eV_above_it_on_the_structures_mesh": [["C to 3 Ru (×2); C to 1 Ru (×7); O to 1 Ru", 0.0], ["C to 3 Ru (×2); C to 1 Ru (×7); O to 2 Ru", 0.23]], "structure_Å": "C1 0.00 0.00 1.23; C2 1.14 -0.24 2.07; C3 2.11 0.84 2.29; H4 1.76 1.78 2.71; C5 3.47 0.47 2.34; H6 4.21 1.17 2.73; C7 3.86 -0.95 2.23; C8 5.25 -1.23 2.03; C9 5.91 -0.22 1.22; C10 5.89 -2.56 2.17; H11 6.94 -2.50 2.48; H12 5.31 -3.29 2.74; C13 2.87 -2.04 2.65; H14 2.94 -2.19 3.75; O15 3.10 -3.30 2.05; C16 1.49 -1.61 2.24; H17 0.69 -2.34 2.42; Ru(s) -1.22 -1.02 0.06; Ru(s) 1.57 -1.01 0.07; Ru(s) 0.20 1.54 0.02; Ru(s) 2.94 1.36 0.19; Ru(s) 4.27 -1.01 0.05; Ru(s) 7.21 -1.04 -0.01; Ru(s) 5.69 1.43 0.10; Ru(s) 5.72 -3.32 0.08; Ru(s) 2.97 -3.35 0.06"}, "run_times": ["a search for a fragment's poses with the learned potential PET-MAD (117 atoms): 1,207 s on 16 vCPUs (AMD EPYC).", "relaxations with a learned potential, and not DFT (117 atoms): 12 s on one shared H100.", "rev-vdW-DF2 relaxation of a slab, 3 runs (100 to 117 atoms): 82 to 329 s each on 16 vCPUs (AMD EPYC).", "rev-vdW-DF2 single point on a slab, with a search for lower electronic states, 3 runs (100 to 117 atoms): 38 to 1,030 s each on 16 vCPUs (AMD EPYC).", "r²SCAN+rVV10 single point on a slab, with a search for lower electronic states, 2 runs (100 to 117 atoms): 295 to 491 s each on 16 vCPUs (AMD EPYC).", "optB88-vdW single point on a slab, with a search for lower electronic states, 2 runs (100 to 117 atoms): 97 to 172 s each on 16 vCPUs (AMD EPYC).", "RPBE single point on a slab, with a search for lower electronic states, 2 runs (100 to 117 atoms): 71 to 120 s each on 16 vCPUs (AMD EPYC).", "rev-vdW-DF2 force constants of an adsorbate by finite differences in the DFT code, 3 runs (117 atoms): 1,333 to 1,680 s each on 16 vCPUs (AMD EPYC)."]}